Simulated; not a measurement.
{"formula": "Pd8Ge2Se", "space_group": "C2/m", "property": "relaxed structure and formation energy", "method": {"name": "r²SCAN", "program": "dft", "known_error": "On alloys and other crystals with few anions or none in our tests, it missed measured formation enthalpies by 0.05 eV per atom and volumes by 1.5% on average. Its competing phases and elements may have used any of our builds. Put on one zero, their energies agreed within 0.13 meV per atom in nine of ten, but about one magnetic run in fifty ended in another state."}, "notes": ["A learned potential took the relaxation's first steps, and DFT finished it. No distortion of lower symmetry was looked for, except any that an order of spins or orbitals brings, so the crystal may be unstable against one.", "The hull is built from a list of measured and predicted phases of these elements, in the same method. Most of those were relaxed by a learned potential and then loosely by DFT, which in a few left the potential's cell as it was.", "In our tests the cohesive energies of 22 transition metals missed by 0.4 eV per atom on average, and a compound carries its elements' errors in proportion.", "The states at the Fermi level are averaged over about 0.1 eV.", "A label such as Pd1 counts that element's sites, in the structure's order.", "Our list of phases has no other structure of this formula, so none was compared."], "structure": {"cell": {"a": 14.85, "b": 4.032, "c": 5.995, "beta": 108.54}, "sites": [["Pd", "4i", 0.0927, 0, 0.4594], ["Pd", "4i", 0.1702, 0, 0.9604], ["Pd", "4i", 0.2972, 0, 0.6914], ["Pd", "4i", 0.4697, 0, 0.2357], ["Ge", "4i", 0.3167, 0, 0.3059], ["Se", "2a", 0, 0, 0]], "relaxed_in": "r²SCAN", "before_relaxation": {"source": "a calculated one from the Alexandria database", "space_group": "C2/m", "cell": {"a": 14.89, "b": 4.112, "c": 5.998, "beta": 108.6}, "sites": [["Pd", "4i", 0.0936, 0, 0.4581], ["Pd", "4i", 0.1692, 0, 0.9598], ["Pd", "4i", 0.2987, 0, 0.6953], ["Pd", "4i", 0.4713, 0, 0.2339], ["Ge", "4i", 0.3172, 0, 0.3057], ["Se", "2a", 0, 0, 0]]}}, "values": {"formation_energy_eV_per_atom": -0.371, "energy_above_hull_meV_per_atom": 25, "cohesive_energy_eV_per_atom": 4.29, "band_gap_eV": 0.0, "states_at_fermi_level_per_eV_per_atom": 0.33, "unenhanced_sommerfeld_coefficient_mJ_per_K2_per_mol_of_atoms": 0.77, "density_g_per_cm3": 10.5, "volume_Å3_per_atom": 15.47, "magnetic_order": "none", "dimensions_of_bonding": 3, "is_polar": false, "nearest_neighbours_Å": {"Pd–Ge": 2.42, "Pd–Se": 2.58}, "neighbours": {"Pd1": "2 Ge at 2.58 Å, 1 Se at 2.66 Å and 9 Pd at 2.76 to 3.06 Å", "Pd2": "3 Ge (1 at 2.48 and 2 at 2.62 Å), 1 Se at 2.61 Å and 8 Pd at 2.83 to 3.03 Å", "Pd3": "3 Ge (1 at 2.42 and 2 at 2.64 Å) and 8 Pd at 2.83 to 3.04 Å", "Pd4": "1 Ge at 2.44 Å, 2 Se at 2.58 Å and 7 Pd at 2.76 to 3.06 Å", "Ge": "9 Pd at 2.42 to 2.64 Å", "Se": "8 Pd (4 at 2.58, 2 at 2.61 and 2 at 2.66 Å) [SePd₈ cube]"}, "lowest_mixture_of_other_formulas": [{"formula": "Pd3Ge", "space_group": "Pnma", "share_of_atoms": 0.57, "formation_energy_eV_per_atom": -0.439, "structure_is_by_analogy": true}, {"formula": "Pd5Ge", "space_group": "C2/m", "share_of_atoms": 0.236, "formation_energy_eV_per_atom": -0.31, "structure_is_from": "the Materials Project"}, {"formula": "Pd17Se15", "space_group": "Pm-3m", "share_of_atoms": 0.194, "formation_energy_eV_per_atom": -0.375, "structure_is_from": "the Materials Project"}], "energy_above_that_mixture_meV_per_atom": 25}, "notes_on_the_results": {"notes": ["The formation energy is relative to fcc Pd (ferromagnetic in r²SCAN, unlike the real metal; the moments lower that metal by about 10 meV per Pd atom), diamond Ge and trigonal Se.", "The relaxed crystal is itself among the listed phases, one from Alexandria.", "No lower state came from starting with parallel spins."]}, "run_times": {"relaxation_and_ground_state": ["The learned potential PET-MAD, first guess at the structure, which DFT may not use (11 atoms): 13 s on 4 vCPUs (AMD EPYC).", "r²SCAN single point, 2 runs (11 atoms): 16 s (200 k-points, light settings) and 19 s (60 k-points, spin-polarised) on 4 vCPUs (AMD EPYC).", "r²SCAN single point, 3 runs (11 atoms): from 10 s (200 k-points, spin-polarised, light settings) to 15 s (560 k-points) on 16 vCPUs (AMD EPYC), summing to 36 s.", "r²SCAN relaxation (11 atoms, 243 k-points, 5 steps): 14 s on 16 vCPUs (AMD EPYC).", "r²SCAN single point with band energies (11 atoms, 288 k-points, bands at 372 k-points): 25 s on 16 vCPUs (AMD EPYC).", "Together these used 23 vCPU-minutes."]}}